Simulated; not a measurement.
{"formula": "Ca3La3(BO3)5", "space_group": "P6_3mc", "property": "large polarons", "method": {"name": "r²SCAN, by Fröhlich's model and Feynman's solution of it, from the band masses, the Born charges and the vibrations at Γ", "program": "dft", "known_error": "In our tests on six simple semiconductors and halides, the electrons' coupling lay within 20% of the value that follows from measurements in five (listed by Devreese, arXiv:cond-mat/0004497) and was half of it in CuCl (whose measured phonon we took from memory), and holes, edges of d or f bands and compounds of Pb, Bi or Po weren't tested."}, "notes": ["Masses are in electron masses, at the polar phonons' energy from each band edge, and α is the Fröhlich coupling. The model leaves out short-range forces, which can trap a carrier whatever its α.", "The remaining notes are on the crystal's structure and ground state.", "The gap in r²SCAN is typically 20 to 30% too narrow, by our tests."], "structure": {"cell": {"a": 10.52, "c": 6.393}, "sites": [["Ca", "6c", 0.473, 0.527, 0], ["La", "6c", 0.1563, 0.8437, 0.3202], ["B", "2a", 0, 0, 0.4852], ["B", "2b", "1/3", "2/3", 0.3355], ["B", "6c", 0.1989, 0.8011, 0.7863], ["O", "6c", 0.0754, 0.9246, 0.9786], ["O", "6c", 0.2265, 0.7735, 0.9839], ["O", "6c", 0.4096, 0.5904, 0.3351], ["O", "12d", 0.0724, 0.3738, 0.685]], "relaxed_in": "r²SCAN", "starting_structure": "a measured one from the Crystallography Open Database"}, "values": {"electron_frohlich_coupling": null, "electron_polaron_binding_meV": null, "electron_polaron_mass_m_e": null, "hole_frohlich_coupling": 4.56, "hole_polaron_binding_meV": 280, "hole_polaron_mass_m_e": 5.3, "mean_longitudinal_polar_phonon_meV": 57}, "ground_state": {"method": "r²SCAN", "program": "dft", "energy_above_hull_meV_per_atom": 0, "magnetic_order": "none"}, "notes_on_the_results": {"notes": ["ε∞ is 3.42 and ε₀ is 13.7, and 1/ε∞ − 1/ε₀, as a mean over directions, is 0.219. The longitudinal polar modes that screen most lie between 33 and 170 meV. One mean stands for them only roughly.", "Electrons, at L: their bands are flat in some direction, so they have no mass, and the model doesn't apply.", "Holes, at Γ: the conductivity mass is 1.6, and α uses ⟨√m⟩² = 1.7. Summed over the polar modes, α is 4.56, and with a mean phonon of 57 meV the length √(ħ/2mω) is 6.3 Å. The polaron is bound by 280 meV, and its mass is 5.3."]}, "run_times": {"this_property": ["r²SCAN DFPT Γ-point phonons, permittivity and Born charges with their ground state (52 atoms, 36 k-points, further k-points of its own for the field's response): 6.3 min on 16 vCPUs (AMD EPYC).", "r²SCAN single point with band energies, 2 runs (52 atoms, 36 k-points): 64 s (bands at 42 k-points) and 71 s (bands at 49 k-points) on 16 vCPUs (AMD EPYC).", "Together these used 2.3 vCPU-hours."]}}